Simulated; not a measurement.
{"material": "amorphous Zr₅₃Hf₄₇ oxide", "nominal_atomic_percent": {"Hf": 15.67, "O": 66.67, "Zr": 17.67}, "how_its_cells_were_made": "The learned potential PET-MAD-S 1.6 cooled 6 melts of about 102 atoms (starting temperature 4300 to 4500 K) at 95 to 99 K/ps, with its pressure corrected to DFT's, to 45% of their starting temperature, and then to 300 K in a few ps. VASP, in r²SCAN+rVV10 without spin, then relaxed each glass's atoms and volume at 0 K. Springs kept the hot anions from pairing. So fast a quench leaves more disorder than a real glass has, and the composition may really crystallise or unmix.", "cell": "Number 3 of 6. One cell's values scatter about the glass's.", "atoms_in_the_cell": {"Hf": 16, "O": 68, "Zr": 18}, "structure": {"method": "A learned potential's quench, last relaxed in r²SCAN+rVV10 by our DFT code.", "cubic_cell_side_angstrom": 10.876, "positions_angstrom": {"Hf": [[4.87, 10.37, 8.27], [2.66, 4.79, 2.67], [9.87, 1.49, 6.87], [0.75, 7.43, 2.38], [6.41, 7.73, 9.95], [6.67, 8.03, 6.67], [1.01, 9.6, 7.62], [5.5, 10.51, 0.67], [7.17, 4.99, 5.8], [6.64, 2.34, 7.52], [2.74, 2.07, 1.25], [8.74, 5.89, 3.16], [6.19, 0.34, 5.15], [2.34, 4.2, 9.7], [0.33, 6.74, 9.75], [2.05, 7.57, 5.24]], "O": [[4.51, 8.87, 1.96], [4.67, 9.15, 10.06], [5.83, 3.61, 6.2], [9.01, 3.5, 10.26], [0.58, 4.86, 10.65], [3.82, 2.93, 2.83], [3.04, 2.28, 10.08], [1.03, 0.59, 6.9], [2.14, 3.16, 7.92], [5.56, 9.6, 6.31], [3.17, 5.91, 6.2], [1.89, 6.32, 3.71], [9.75, 10.21, 2.39], [10.47, 8.17, 8.39], [0.48, 10.33, 9.5], [8.46, 7.85, 10.14], [3.8, 8.25, 4.29], [0.09, 2.98, 5.88], [9.19, 10.22, 0.03], [7.11, 4.69, 3.82], [1.82, 9.27, 1.27], [8.15, 1.0, 8.89], [1.25, 3.33, 2.1], [1.03, 1.4, 0.22], [6.54, 3.32, 9.35], [2.3, 6.53, 1.31], [1.64, 5.63, 8.39], [2.93, 10.63, 8.42], [9.03, 5.68, 5.17], [4.64, 5.44, 2.95], [9.69, 7.85, 3.2], [7.75, 10.29, 4.14], [8.25, 3.7, 7.19], [7.0, 9.23, 8.48], [1.69, 0.83, 2.88], [6.1, 6.78, 5.19], [6.79, 8.97, 0.67], [8.47, 4.8, 1.53], [0.22, 8.56, 5.91], [10.63, 2.1, 8.56], [3.81, 0.4, 1.41], [9.73, 10.35, 7.22], [7.78, 1.27, 6.24], [2.61, 8.4, 7.03], [6.91, 5.76, 9.99], [9.98, 5.73, 8.46], [10.66, 5.59, 2.44], [5.69, 0.64, 9.81], [5.22, 1.05, 7.01], [6.13, 3.28, 1.08], [0.61, 6.1, 6.01], [1.33, 8.92, 3.75], [2.18, 7.7, 9.6], [7.05, 0.69, 1.38], [10.6, 7.8, 0.6], [5.29, 7.41, 8.13], [6.78, 1.87, 3.75], [8.51, 8.37, 5.9], [4.49, 0.15, 4.12], [10.12, 0.7, 4.62], [7.69, 6.32, 7.38], [3.37, 4.2, 0.69], [7.29, 7.29, 2.55], [4.94, 6.71, 0.29], [9.76, 2.88, 3.22], [2.08, 3.79, 4.51], [9.31, 1.78, 1.1], [4.08, 5.02, 9.11]], "Zr": [[8.94, 9.76, 8.97], [9.8, 6.9, 6.69], [3.38, 6.73, 7.98], [5.34, 4.68, 10.67], [1.56, 1.34, 8.89], [8.31, 4.75, 8.93], [3.31, 8.02, 0.39], [5.74, 3.41, 3.01], [5.33, 7.26, 3.3], [9.72, 9.54, 4.57], [0.66, 2.32, 3.97], [8.58, 1.14, 2.93], [3.11, 10.06, 3.12], [1.58, 4.36, 6.38], [0.25, 10.57, 0.7], [10.13, 3.82, 1.18], [7.68, 1.89, 10.62], [8.67, 8.58, 1.27]]}}, "density": {"method": "The volume that VASP's r²SCAN+rVV10 gave after the learned potential's quench.", "known_error": "It was 4% from the measured density (root mean square) in 45 oxide glasses and dense films.", "g_per_cm3": 7.21}, "thermal_conductivity": {"method": "Calculated by the harmonic theory of Allen and Feldman, in r²SCAN+rVV10 without spin, by our plane-wave PAW DFT code. That relaxed the cell's atoms again at its volume, to 0.003 eV/Å, and found its force constants by perturbation theory, at 500 eV and Γ. They were interpolated to 4×4×4 wavevectors, with the long-ranged forces of the Born charges. A mode's diffusivity sums its couplings to the others by the heat flux, and we gave that sum's delta function a Gaussian's standard deviation of 1.1 meV, which is four spacings of the lower half of the modes. The modes have Bose–Einstein statistics, and the structure is frozen at every temperature. Anharmonicity, the long free paths of sound waves, any electrons' heat and a film's interfaces are left out.", "known_error": "It usually reads low, and it failed its check on films. For about 55 bulk oxide glasses at room temperature, it gave a median 0.8 of the measured value, and 0.65 to 1.1 for eight in ten. About a quarter of those were measured as diffusivities, which we multiplied by our own heat capacities. For 19 oxide and nitride films the median was 0.8 too, but that range was 0.5 to 1.6, and it predicted the changes between one laboratory's films no better than assuming none. In–Zn and In–Ga–Zn oxides read 0.45 to 0.75, and no oxide of Hf or Zr could be checked. Other temperatures are nearly unchecked, and the cold values can be much lower still, as Si₃N₄'s was at 100 K.", "cautions": ["Some of these results are doubtful; see the notes after them."], "at_300_k_w_per_m_k": 0.873, "along_x_y_and_z_at_300_k_w_per_m_k": [0.871, 0.857, 0.893], "by_temperature_w_per_m_k": {"100 K": 0.413, "150 K": 0.587, "200 K": 0.716, "250 K": 0.808, "300 K": 0.873, "400 K": 0.954, "500 K": 0.998, "600 K": 1.02}, "notes_on_the_results": {"cautions": ["In this cell, some interpolated modes away from Γ are imaginary, and are left out."]}}, "dielectric_response": {"method": "Perturbation theory in r²SCAN+rVV10 by our DFT code, on a shifted 2×2×2 mesh, with the ions' part from the harmonic modes at Γ. One soft mode can dominate that part in a cell.", "known_error": "These weren't themselves checked against measurements. In 356 oxide cells both constants were a median 2% above those of a method in VASP, whose static constant erred by about 25% against measured oxides. That one was 1.6 to 1.8 times too high for five of nine films with much La or Zr, and only 0.4 to 0.6 of the four highest measured constants, those of Nb₂O₅, SrTa₂O₆, LaLuO₃ and a bismuth borate.", "electronic_dielectric_constant": 4.47, "static_dielectric_constant": 20.2, "mean_born_charges_e": {"Hf": 4.95, "O": -2.51, "Zr": 5.08}}, "run_times": ["r²SCAN+rVV10 relaxation, perturbation theory with a field and Allen–Feldman sums in our DFT code (102 atoms): 621 s on 16 vCPUs (AMD EPYC)."]}